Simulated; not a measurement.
{"formula": "TlSnCl3", "space_group": "R-3", "property": "band gap", "method": {"name": "HSE06, without phonons or spin–orbit coupling, but for the values that name the coupling", "program": "dft", "known_error": "In our tests on 56 compounds of Tl, Pb or Bi, HSE06 without spin–orbit coupling missed the measured gap by 0.5 eV on average, and was usually too wide."}, "notes": ["HSE06's band edges were sought on its k-mesh, at points where the ground state's bands lie at or near their edges, and where its own levels pointed to a narrower gap. So a place that symmetry doesn't fix is usually taken from those bands, and is only rough.", "The change that spin–orbit coupling makes to the gap is from HSE06 made self-consistent with it.", "If this is a halide perovskite, its gap with the coupling is far too narrow: in our tests by 0.5 eV with germanium, and in static cubic cells by 1.1 to 2.1 with tin and 1.5 with lead.", "Coordinates of k are in the reciprocal axes of the conventional cell."], "caution": "The crystal's structure or ground state is in some doubt; see the notes after the results.", "structure": {"cell": {"a": 8.172, "c": 16.218}, "sites": [["Tl", "6c", 0, 0, 0.11], ["Sn", "6c", 0, 0, 0.3559], ["Cl", "18f", -0.0056, 0.2466, 0.2575]], "relaxed_in": "r²SCAN+rVV10", "starting_structure": "a calculated one, made by putting other elements into a structure from the Materials Project or the Crystallography Open Database and relaxing it with the learned potential PET-OMat"}, "values": {"band_gap_eV": 4.22, "gap_type": "indirect", "valence_top_at": "Γ", "conduction_bottom_at": "near k = (0.05, 0.57, 0.51)", "least_direct_gap_eV": 4.37, "least_direct_gap_at": "zone-boundary point k = (0, 0, 1.5)", "band_gap_with_spin_orbit_eV": 4.01, "least_direct_gap_with_spin_orbit_eV": 4.12}, "ground_state": {"method": "r²SCAN+rVV10", "program": "dft", "energy_above_hull_meV_per_atom": 34, "band_gap_eV": 3.65, "band_gap_with_spin_orbit_eV": 3.45, "magnetic_order": "none"}, "notes_on_the_results": {"notes": ["The remaining notes are on the crystal's structure and ground state.", "The crystal's relaxation moved far from the starting structure.", "The crystal's strongest bonds, judged by their lengths, formed layers before its relaxation, and now form a three-dimensional network.", "Another structure of this formula, one built by analogy with a form of CsSnCl₃, in space group P2_1/c, lies 24 meV per atom below the crystal."]}, "run_times": {"this_property": ["HSE06 single point with band energies, 2 runs (10 atoms): 11 s (16 k-points, bands at 2 k-points) and 17 s (3×3×3 k-mesh, bands at 5 k-points) on 16 vCPUs (AMD EPYC).", "HSE06+SOC single point with band energies (10 atoms, 16 k-points, bands at 2 k-points): 59 s on 16 vCPUs (AMD EPYC).", "Together these used 23 vCPU-minutes."]}}